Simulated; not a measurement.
{"formula": "Th6TcPb2", "space_group": "P-62m", "property": "orbital make-up of the electronic states", "method": {"name": "r²SCAN, with Löwdin's projections of the states", "program": "our DFT code", "known_error": "In our tests on 61 crystals, our DFT code and VASP agreed within 0.05 eV on a centre and 1 point on a share nine times in ten, but another choice of orbitals often changes a share by 10 to 60% of itself, and typically moves a centre by 0.1 eV, or by 0.3 for an early metal's d and 0.7 for a metal's p."}, "notes": ["Our DFT code projects the states on free atoms' orbitals, made orthogonal by Löwdin's method, and our own script averages over energy, so counts and shares are approximate.", "A shell's centre is the mean energy of the middle 80% of its filled states, over all its element's atoms, and its marks are the means around their 10% and 90% points. Its count includes its share of the bonds, so a formally empty shell has one too.", "Energies are from the Fermi level, and states are counted down to −12 eV, or −17 for Th 6d, Pb 6s and Pb 6p. A shell may have gaps between its marks, so its centre is a mean and needn't be a level. Weight in a distant band can pull a mark far out, and the centre too.", "Densities of states are of both spins, and are converged to about 5%, except beside narrow peaks and in dips. Those at the Fermi level are averaged over about 0.1 eV, so beside a steep edge they take in its tail.", "The rest of the states lies in shells that aren't named, such as most elements' outer s, or in no orbital, as between the atoms. Most metals' empty p shells aren't projected on, so their neighbours' counts and shares take in part of that weight.", "The d shell of Th is wide enough to take in part of the neighbours' states, so its weight in the filled states and at the Fermi level can be too high.", "The f shell of Th is empty in the free atom, so its count is mixed in from other states, and its weight in the filled states and at the Fermi level depends much on the projection.", "These states are calculated without spin–orbit coupling, which would split Pb 6p, Th 5f and Th 6d."], "structure": {"cell": {"a": 8.796, "c": 4.004}, "sites": [["Th", "3f", 0.4001, 0, 0], ["Th", "3g", 0.7602, 0, 0.5], ["Tc", "1a", 0, 0, 0], ["Pb", "2d", "1/3", "2/3", 0.5]], "relaxed_in": "r²SCAN", "starting_structure": "a calculated one from the Alexandria database"}, "values": {"filled_shells": {"Th 6d": {"electrons_per_atom": 2.9, "centre_eV": -1.63, "lower_mark_eV": -4.0, "upper_mark_eV": -0.3}, "Th 5f": {"electrons_per_atom": 0.4, "centre_eV": -1.14, "lower_mark_eV": -2.7, "upper_mark_eV": -0.2}, "Tc 4d": {"electrons_per_atom": 6.2, "centre_eV": -1.95, "lower_mark_eV": -2.9, "upper_mark_eV": -0.8}, "Pb 6s": {"electrons_per_atom": 1.4, "centre_eV": -8.75, "lower_mark_eV": -9.2, "upper_mark_eV": -6.8}, "Pb 6p": {"electrons_per_atom": 2.7, "centre_eV": -2.09, "lower_mark_eV": -3.5, "upper_mark_eV": -0.6}}, "states_at_the_fermi_level_per_eV_per_atom": 0.94, "mean_states_per_eV_per_atom_in_ranges_from_the_fermi_level": {"−1.5 to 0 eV": 1.09, "−0.3 to 0 eV": 0.87, "0 to 0.3 eV": 0.89, "0 to 1.5 eV": 1.28}, "shares_at_the_fermi_level_percent": {"Th 6d": 57, "Th 5f": 18, "Pb 6p": 10, "Tc 4d": 5, "Pb 6s": 1, "the rest": 10}, "states_at_the_fermi_level_per_eV_per_atom_of_its_element": {"Th 6d": 0.8, "Th 5f": 0.26, "Tc 4d": 0.4, "Pb 6s": 0.022, "Pb 6p": 0.43}}, "ground_state": {"method": "r²SCAN", "program": "our DFT code", "energy_above_hull_meV_per_atom": 16, "magnetic_order": "none"}, "notes_on_the_results": {"notes": ["Within 1.5 eV of the Fermi level the density of states, per eV and atom and averaged over about 0.1 eV, is highest (1.81) at +1.15 eV. Within 1.5 eV of the Fermi level it is lowest (0.51) at −1.10 eV."]}, "run_times": {"this_property": ["Our DFT code, r²SCAN single point with density of states (9 atoms, 225 k-points, 1,296-point k-mesh for the density of states): 63 s on 16 vCPUs (Intel Xeon)."]}}